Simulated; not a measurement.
{"formula": "Li2In2GeSe6", "space_group": "Cc", "property": "an insulator's quasiparticle gap, as photoemission measures it", "method": {"name": "G₀W₀, starting from the crystal as relaxed in r²SCAN+rVV10", "program": "dft", "settings": {"start": "PBE"}, "as_run": ["G₀W₀ from PBE, by the DFT code, on the structure that r²SCAN+rVV10 relaxed in the DFT code, with the screening's full dependence on frequency and without spin–orbit coupling or phonons."], "by_quantity": ["band gap, least direct gap: G₀W₀ from PBE"], "in_general": "One step of many-body perturbation theory corrects a starting functional's band edges for screened exchange and correlation. Excitons, phonons and spin–orbit coupling, which usually lower absorption edges, are left out. Started from r²SCAN it averaged 0.1 eV above 24 simple solids' measured gaps, and started from HSE06 0.3, scattering by 0.2. From r²SCAN, shallow filled d levels left gaps too narrow, by 1.4 eV in CuCl and 0.5 in ZnO, probably partly because our basis is incomplete. The DFT code calculates the quasiparticle levels. Our own scripts extrapolate them in plane waves and k-points, interpolate the corrections onto the crystal's denser bands, and for heavy atoms may estimate spin–orbit coupling from its effect in r²SCAN.", "caveats": ["One step of GW depends on its start. From PBE it usually leaves gaps too narrow, most with shallow filled d levels, or where it more than doubles PBE's gap."]}, "notes": ["G₀W₀ from PBE, by the DFT code, on the structure that r²SCAN+rVV10 relaxed in the DFT code, with the screening's full dependence on frequency and without spin–orbit coupling or phonons."], "values": {"band_gap_by_G₀W₀_from_PBE_in_eV": 2.48, "least_direct_gap_by_G₀W₀_from_PBE_in_eV": 2.48, "excess_of_the_least_direct_gap_over_the_band_gap_by_G₀W₀_from_PBE_in_eV": 0}, "structure": {"cell": {"a": 12.762, "b": 7.449, "c": 12.694, "beta": 110.04}, "sites": [["Li", "4a", 0, 0.1005, 0], ["Li", "4a", 0.211, 0.2947, 0.6676], ["In", "4a", 0.0234, 0.4068, 0.3142], ["In", "4a", 0.3458, 0.0702, 0.0102], ["Ge", "4a", 0.275, 0.2336, 0.2517], ["Se", "4a", 0.0182, 0.2549, 0.4971], ["Se", "4a", 0.1965, 0.2623, 0.0577], ["Se", "4a", 0.2031, 0.9775, 0.3061], ["Se", "4a", 0.2299, 0.4859, 0.3371], ["Se", "4a", 0.3972, 0.2301, 0.6235], ["Se", "4a", 0.4684, 0.2491, 0.3031]], "relaxed_in": "r²SCAN+rVV10", "starting_structure": "a measured one from the Crystallography Open Database"}, "notes_on_the_results": {"notes": ["Band gap by G₀W₀: 2.48 eV, direct, at Γ.", "In PBE, G₀W₀'s two edge states lie 1.30 eV apart. With bare exact exchange in place of PBE's exchange and correlation they would lie 7.4 eV apart, so screening takes back 4.9 eV. The quasiparticles' weights Z are 0.75 at the top and 0.78 at the bottom.", "Convergence: 15 k-points, with the screening and the empty bands cut off at 100 eV, give an unconverged 2.35 eV. Extrapolating the mesh, from 4 and 15 points, changes that by +0.05 eV. Extrapolating the basis, by runs with harder PAW files and cutoffs of up to 260 eV on a coarser mesh, and by a remainder that is fitted to higher cutoffs in small cells, changes it by +0.08 eV. The numerical error is about ±0.07 eV, mostly from the basis.", "Spin–orbit coupling narrows r²SCAN's gap by 0.06 eV."], "on_the_method": {"caveats": ["The numerical error is about ±0.07 eV, mostly from the basis."], "uncertainty_of_the_calculation": {"band gap": "0.07 eV"}}}, "run_times": {"this_calculation": ["G₀W₀@PBE quasiparticle energies with their ground state, 2 runs (22 atoms): 5.0 min (1 k-point, 2,886 bands, 165 eV screening cutoff) and 5.5 min (4 k-points, 1,429 bands, 100 eV screening cutoff) on 16 vCPUs (Intel Xeon).", "G₀W₀@PBE quasiparticle energies with their ground state, 2 runs (22 atoms): 6.6 min (1 k-point, 5,554 bands, 260 eV screening cutoff) and 15 min (15 k-points, 1,429 bands, 100 eV screening cutoff) on 60 vCPUs (AMD EPYC).", "G₀W₀@PBE quasiparticle energies with their ground state, 2 runs (22 atoms, 1 k-point): 67 s (1,429 bands, 100 eV screening cutoff) and 3.0 min (1,543 bands, 105 eV screening cutoff) on 4 vCPUs (AMD EPYC).", "r²SCAN+rVV10 single point with band energies (22 atoms, 18 k-points, bands at 5 k-points): 9 s on 16 vCPUs (AMD EPYC).", "r²SCAN single point (22 atoms, 18 k-points): 15 s on 4 vCPUs (AMD EPYC).", "r²SCAN single point (22 atoms, 75 k-points): 26 s on 16 vCPUs (Intel Xeon).", "r²SCAN single point with band energies, 2 runs (22 atoms, 18 k-points): 19 s (bands at 15 k-points) and 37 s (bands at 54 k-points) on 16 vCPUs (Intel Xeon).", "r²SCAN single point with band energies, 2 runs (22 atoms, 18 k-points): 15 s (bands at 1 k-point) and 19 s (bands at 5 k-points) on 4 vCPUs (AMD EPYC).", "r²SCAN+SOC single point with band energies (22 atoms, 18 k-points, with a search for the band edges over many further k-points): 52 s on 16 vCPUs (Intel Xeon).", "Together these used 26 vCPU-hours."]}}